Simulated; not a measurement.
{"formula": "BaSrIn2Cl6", "space_group": "R3", "property": "refractive index and optical absorption", "method": {"name": "r²SCAN+rVV10 by independent particles, moved to HSE06's gap, without excitons, local fields, phonons or spin–orbit coupling", "program": "dft", "known_error": "In our tests on 54 crystals with direct gaps over 1.2 eV, it missed the refractive index measured below the gap by 3% on average, while Abbe numbers were about a quarter too high, and absorption near the edge was often only half the measured."}, "notes": ["The onsets share the error of HSE06's gap. In our tests on 31 oxides and halides of Zn, Cd, Ga, In, Ge, Sn or Sb, HSE06's gap was nearly always narrower than the measured one, by 0.55 eV on average.", "Coordinates of k are in the reciprocal axes of the conventional cell.", "The remaining notes are on the crystal's structure and ground state.", "The gap of a halide in r²SCAN+rVV10 is typically 25 to 35% too narrow, by our tests."], "caution": "The crystal's structure or ground state is in some doubt; see the notes after the results.", "structure": {"cell": {"a": 8.124, "c": 16.287}, "sites": [["Ba", "3a", 0, 0, 0], ["Sr", "3a", 0, 0, 0.4866], ["In", "3a", 0, 0, 0.2378], ["In", "3a", 0, 0, 0.7415], ["Cl", "9b", 0.0855, 0.7074, 0.5326], ["Cl", "9b", 0.0866, 0.4053, 0.0268]], "relaxed_in": "r²SCAN+rVV10", "starting_structure": "a calculated one from the Alexandria database"}, "values": {"refractive_index_at_long_wavelengths": 1.92, "electronic_permittivity": 3.67, "refractive_index_at_589_nm": 1.98, "refractive_index_at_589_nm_by_polarisation": {"across c": 1.97, "along c": 2.01}, "birefringence_at_long_wavelengths": 0.03, "birefringence_at_589_nm": 0.046, "abbe_number": 18, "onset_of_direct_absorption_at_1_per_μm_eV": 4.18, "onset_above_band_gap_eV": 0.19, "onset_of_direct_absorption_at_10_per_μm_eV": 4.33, "direct_absorption_at_589_nm_per_μm": 0, "efficiency_of_an_ideal_solar_cell_0.5_μm_thick_by_direct_absorption_percent": 0.0}, "ground_state": {"method": "r²SCAN+rVV10", "program": "dft", "energy_above_hull_meV_per_atom": 102, "magnetic_order": "none"}, "notes_on_the_results": {"notes": ["Every transition is moved up by 0.52 eV, which makes the least direct gap 4.15 eV, as in HSE06. The band gap in HSE06 is 3.99 eV, and without phonons nothing is absorbed between the two.", "The transition across r²SCAN+rVV10's least direct gap, at the zone-boundary point k = (0, 0, 1.5), is weak: its Kane energy 2|p|²/m is 0.43 eV, as a mean over polarisations (0.00 across c and 1.3 along c). The first transition at that point whose mean Kane energy is 1 eV or more lies 0.12 eV higher.", "The polarisations' onsets lie close together: their spread, from where one reaches 1 per μm to where all do, is 0.06 eV.", "Up to 11 eV, the mean ε₂, smoothed by 0.1 eV, has peaks of 5.1 at 4.7 eV and 4.2 at 6.5 eV.", "The remaining notes are on the crystal's structure and ground state.", "The crystal's relaxation moved far from the starting structure."]}, "run_times": {"this_property": ["HSE06 single point with band energies (10 atoms, 3×3×3 k-mesh, bands at 5 k-points): 30 s on 16 vCPUs (Intel Xeon).", "r²SCAN+rVV10 single point with independent-particle optics (10 atoms, 4×4×4 k-mesh, 109 bands, k·p interpolation between the k-points): 76 s on 4 vCPUs (Intel Xeon).", "r²SCAN+rVV10 single point with independent-particle optics (10 atoms, 4×4×4 k-mesh, 1 k-point for the optics, 37 empty bands): 48 s on 4 vCPUs (Intel Xeon).", "Together these used 16 vCPU-minutes."]}}